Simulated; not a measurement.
{"formula": "CuScSe2", "space_group": "C2/m", "property": "effective masses", "method": {"name": "r²SCAN without spin–orbit coupling or phonons, as the bare bands' conductivity masses, averaged over each edge's carriers at 300 K", "program": "The DFT code and BoltzTraP2 26.3.1", "known_error": "In our tests against HSE06 with spin–orbit coupling, r²SCAN's mean masses were 8% off for the electrons of 12 semiconductors and 13% off for the holes of nine, which were mostly too light."}, "notes": ["A carrier's mass is the harmonic mean over directions.", "The distance to the next band is the least at one k-point, among the states within 0.1 eV of the edge.", "Coordinates of k are in the reciprocal axes of the conventional cell.", "The remaining notes are on the crystal's structure and ground state.", "r²SCAN puts Cu's and Ag's filled d levels too high, so such a compound's gap is typically 0.6 to 1.1 eV too narrow, and can close."], "structure": {"cell": {"a": 14.279, "b": 3.897, "c": 6.72, "beta": 117.37}, "sites": [["Cu", "4i", 0.061, 0, 0.3972], ["Sc", "4i", 0.2572, 0, 0.2658], ["Se", "4i", 0.1302, 0, 0.8047], ["Se", "4i", 0.3734, 0, 0.7131]], "relaxed_in": "r²SCAN", "starting_structure": "a calculated one from the Materials Project"}, "values": {"electron_mass_mₑ": 1.0, "electron_masses_by_direction_mₑ": {"at 2° from c": 0.58, "along b": 1.1, "at 2° from the normal to the bc plane": 3.8}, "electron_density_of_states_mass_mₑ": 2.6, "effective_density_of_conduction_states_at_300_K_per_cm3": 1.1e+20, "conduction_bottom_at": "zone-boundary point k = (0.5, 0.5, −0.5)", "distance_to_the_next_conduction_band_eV": 0.16, "hole_mass_mₑ": 0.6, "hole_masses_by_direction_mₑ": {"at 7° from the normal to the ab plane": 0.41, "at 7° from a": 0.6, "along b": 1.1}, "hole_density_of_states_mass_mₑ": 0.65, "effective_density_of_valence_states_at_300_K_per_cm3": 1.3e+19, "valence_top_at": "Γ", "distance_to_the_next_valence_band_eV": 0.04}, "ground_state": {"method": "r²SCAN", "program": "dft", "energy_above_hull_meV_per_atom": 0, "magnetic_order": "none"}, "run_times": {"this_property": ["r²SCAN single point with band energies (8 atoms, 135 k-points, bands at 95 k-points): 18 s on 4 vCPUs (AMD EPYC).", "r²SCAN single point with band energies, 4 runs (8 atoms, 135 k-points): from 7 s to 11 s (both of those: bands at 320 k-points) on 16 vCPUs (AMD EPYC), summing to 37 s.", "BoltzTraP2, band interpolation and Boltzmann transport (8 atoms, 5 bands, 608 irreducible k-points): 6 s on 4 vCPUs (AMD EPYC).", "Together these used 11 vCPU-minutes."]}}